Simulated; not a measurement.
{"formula": "La3Ni4", "space_group": "Immm", "property": "plasma frequency and Fermi velocity", "method": {"name": "r²SCAN", "program": "The DFT code and BoltzTraP2 26.3.1", "known_error": "In our tests on 28 metals, its plasma frequencies missed the measured ones by 13% in the median and were mostly too high, most of all in the magnets Fe and FeSn, at 1.7 and 2.6 times the measured."}, "notes": ["BoltzTraP2 interpolated the bands from 1734 irreducible k-points. The sums over the Fermi surface are at 300 K, without spin–orbit coupling. The plasma frequency is Drude's, unscreened. All electrons are taken to have one mean free path λ, which isn't calculated. Correlations that make electrons heavier are left out."], "structure": {"cell": {"a": 4.003, "b": 4.115, "c": 18.041}, "sites": [["La", "2a", 0, 0, 0], ["La", "4j", 0.5, 0, 0.3209], ["Ni", "4i", 0, 0, 0.4345], ["Ni", "4j", 0.5, 0, 0.1385]], "relaxed_in": "r²SCAN", "starting_structure": "a guess, made by putting other elements into another crystal's structure, and relaxing or resizing it with learned potentials"}, "values": {"plasma_frequency_eV": 3.28, "rms_fermi_velocity_1e5_m_per_s": 3.27, "resistivity_times_mean_free_path_1e-16_ohm_m2": 16.1, "lowest_plasma_frequency_eV": 2.39, "highest_plasma_frequency_eV": 3.67, "resistivity_times_mean_free_path_along_best_axis_1e-16_ohm_m2": 12.7, "resistivity_times_mean_free_path_along_worst_axis_1e-16_ohm_m2": 28.1}, "ground_state": {"method": "r²SCAN", "program": "dft", "energy_above_hull_meV_per_atom": 10, "magnetic_order": "none"}, "notes_on_the_results": {"notes": ["The plasma frequency is 3.67 eV along a, 3.61 along b and 2.39 along c, with a root mean square of 3.28. On their own k-mesh, these sums have 0.81 states per eV and atom at the Fermi level.", "The resistivity times λ is 12.7 × 10⁻¹⁶ Ω m² along a, 14.0 along b and 28.1 along c, with a harmonic mean of 16.1.", "The remaining notes are on the crystal's structure and ground state.", "Another structure of this formula, one from Alexandria in space group Cmcm, lies 5 meV per atom below the crystal."]}, "run_times": {"this_property": ["r²SCAN single point with band energies (7 atoms, 320 k-points, bands at 98 k-points): 24 s on 4 vCPUs (AMD EPYC).", "r²SCAN single point with band energies, 7 runs (7 atoms, 320 k-points): from 14 s (bands at 320 k-points) to 19 s (bands at 867 k-points) on 16 vCPUs (AMD EPYC), summing to 2.0 min.", "BoltzTraP2, band interpolation and Boltzmann transport, 4 runs (7 atoms, 5 bands): from 3 s (98 irreducible k-points) to 14 s (1,734 irreducible k-points) on 4 vCPUs (AMD EPYC), summing to 26 s.", "Together these used 36 vCPU-minutes."]}}